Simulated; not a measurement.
{"formula": "ZnSnBiSb", "space_group": "R3m", "property": "band gap", "method": {"name": "HSE06, without phonons or spin–orbit coupling, but for the values that name the coupling", "program": "dft", "known_error": "In our tests HSE06 closed several narrow gaps, of up to 0.3 eV, and an optical one of 0.75 eV. A zero can also be false where the real crystal has a lower symmetry."}, "values": {"band_gap_eV": 0.0, "band_gap_with_spin_orbit_eV": 0.0}, "structure": {"cell": {"a": 4.526, "c": 21.973}, "sites": [["Zn", "3a", 0, 0, 0], ["Sn", "3a", 0, 0, 0.4872], ["Bi", "3a", 0, 0, 0.356], ["Sb", "3a", 0, 0, 0.877]], "relaxed_in": "r²SCAN+rVV10", "starting_structure": "a calculated one from the Alexandria database"}, "ground_state": {"method": "r²SCAN+rVV10", "program": "dft", "energy_above_hull_meV_per_atom": 84, "band_gap_eV": 0.0, "band_gap_with_spin_orbit_eV": 0.0, "magnetic_order": "none"}, "notes_on_the_results": {"notes": ["When HSE06 is made self-consistent with spin–orbit coupling, there is still no gap.", "The remaining notes are on the crystal's structure and ground state.", "Spin–orbit coupling takes the ground state's density of states at the Fermi level from 0.15 to 0.18 per eV per atom."]}, "run_times": {"this_property": ["HSE06 single point with band energies (4 atoms, 108 k-points, bands at 5 k-points): 27 s on 16 vCPUs (AMD EPYC).", "r²SCAN+SOC single point with band energies (4 atoms, 242 k-points, with a search for the band edges over many further k-points): 17 s on 16 vCPUs (AMD EPYC).", "HSE06+SOC single point with band energies (4 atoms, 108 k-points, bands at 2 k-points): 1.9 min on 16 vCPUs (AMD EPYC).", "r²SCAN single point, 2 runs (4 atoms): 7 s (108 k-points) and 21 s (1,728 k-points) on 4 vCPUs (AMD EPYC).", "r²SCAN single point with band energies, 2 runs (4 atoms, 392 k-points): 10 s (bands at 8 k-points) and 18 s (bands at 180 k-points) on 4 vCPUs (AMD EPYC).", "r²SCAN single point with band energies (4 atoms, 392 k-points, bands at 663 k-points): 16 s on 16 vCPUs (AMD EPYC).", "Together these used 50 vCPU-minutes."]}}